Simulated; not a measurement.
{"formula": "FePd6Cu2", "space_group": "C2/m", "property": "relaxed structure and formation energy", "method": {"name": "r²SCAN", "program": "dft", "known_error": "On magnetic metals in our tests, it missed measured formation enthalpies by 0.08 eV per atom and volumes by 2% on average. Its competing phases and elements may have used any of our builds. Put on one zero, their energies agreed within 0.13 meV per atom in nine of ten, but about one magnetic run in fifty ended in another state."}, "notes": ["A learned potential took the relaxation's first steps, and DFT finished it. No distortion of lower symmetry was looked for, except any that an order of spins or orbitals brings, so the crystal may be unstable against one.", "The hull is built from a list of measured and predicted phases of these elements, in the same method. Most of those were relaxed by a learned potential and then loosely by DFT, which in a few left the potential's cell as it was.", "In our tests the cohesive energies of 22 transition metals missed by 0.4 eV per atom on average, and a compound carries its elements' errors in proportion.", "The states at the Fermi level are averaged over about 0.1 eV.", "A label such as Pd1 counts that element's sites, in the structure's order.", "The formation energy is relative to ferromagnetic bcc Fe, fcc Pd (ferromagnetic in r²SCAN, unlike the real metal; the moments lower that metal by about 10 meV per Pd atom) and fcc Cu.", "r²SCAN puts the magnetic metals Cr, Fe and Co too low in energy beside many of their compounds, so one that has been made can seem unstable, most of all where that element is among its competing phases. In our tests, the formation energies of CoSb, Co₂P, Zr₂Co, HfCo₂, FeGe, FeSi and Cr₃Si lay about 0.1 to 0.2 eV per atom above measured ones, but those of Pt's alloys with Cr or Fe (CrPt₃, FePt, FePt₃ and Fe₃Pt) lay about as far below.", "r²SCAN can give a metal moments that are too large, or that the real one lacks, and can choose the wrong order."], "structure": {"cell": {"a": 8.327, "b": 3.914, "c": 7.995, "beta": 104.96}, "sites": [["Fe", "2a", 0, 0, 0], ["Pd", "4i", 0.0024, 0, 0.3205], ["Pd", "4i", 0.3338, 0, 0.4444], ["Pd", "4i", 0.338, 0, 0.1035], ["Cu", "4i", 0.3281, 0, 0.7748]], "relaxed_in": "r²SCAN", "before_relaxation": {"source": "a calculated one from the Alexandria database", "space_group": "C2/m", "cell": {"a": 8.463, "b": 3.933, "c": 8.115, "beta": 105.72}, "sites": [["Fe", "2a", 0, 0, 0], ["Pd", "4i", 0.0016, 0, 0.3214], ["Pd", "4i", 0.3335, 0, 0.4439], ["Pd", "4i", 0.3371, 0, 0.1041], ["Cu", "4i", 0.3302, 0, 0.7766]]}}, "values": {"formation_energy_eV_per_atom": -0.119, "energy_above_hull_meV_per_atom": 26, "cohesive_energy_eV_per_atom": 4.24, "band_gap_eV": 0.0, "states_at_fermi_level_per_eV_per_atom": 0.47, "unenhanced_sommerfeld_coefficient_mJ_per_K2_per_mol_of_atoms": 1.11, "density_g_per_cm3": 10.84, "volume_Å3_per_atom": 13.99, "magnetic_order": "ferromagnetic", "kind_of_order_is_decided_in_this_method": true, "net_moment_μB_per_formula_unit": 4.95, "dimensions_of_bonding": 3, "is_polar": false, "nearest_neighbours_Å": {"Fe–Pd": 2.56, "Pd–Cu": 2.61}, "neighbours": {"Fe": "8 Pd (2 at 2.56, 4 at 2.63 and 2 at 2.72 Å) and 4 Cu at 2.79 Å [cuboctahedron]", "Pd1": "1 Fe at 2.56 Å, 3 Cu (2 at 2.64 and 1 at 2.66 Å) and 8 Pd at 2.68 to 2.88 Å [cuboctahedron]", "Pd2": "3 Cu (1 at 2.65 and 2 at 2.74 Å) and 9 Pd at 2.68 to 2.81 Å [cuboctahedron]", "Pd3": "4 Cu (1 at 2.61, 1 at 2.70 and 2 at 2.72 Å), 3 Fe (2 at 2.63 and 1 at 2.72 Å) and 5 Pd (3 at 2.73 and 2 at 2.74 Å) [cuboctahedron]", "Cu": "10 Pd at 2.61 to 2.74 Å and 2 Fe at 2.79 Å [cuboctahedron]"}, "shortest_distances_of_other_pairs_Å": {"Fe–Fe": 3.91, "Cu–Cu": 3.91}, "lowest_mixture_of_other_formulas": [{"formula": "FePd5", "space_group": "Cmmm", "share_of_atoms": 0.5, "formation_energy_eV_per_atom": -0.135, "structure_is_from": "Alexandria"}, {"formula": "FePd6Cu5", "space_group": "Cmmm", "share_of_atoms": 0.333, "formation_energy_eV_per_atom": -0.155, "structure_is_from": "Alexandria"}, {"formula": "PdCu", "space_group": "Pm-3m", "share_of_atoms": 0.167, "formation_energy_eV_per_atom": -0.124, "structure_is_from": "the Materials Project"}], "energy_above_that_mixture_meV_per_atom": 21}, "notes_on_the_results": {"notes": ["The crystal lies 26 meV per atom above another structure of this formula, one built by analogy with a form of FeNi₂Pd₆, in space group Fmmm. That structure has a formation energy of −0.145 eV per atom and 13.9 Å³ per atom, and is listed with 9 atoms in its primitive cell. On its own mesh of k-points, that structure's gap is zero in r²SCAN."]}, "run_times": {"relaxation_and_ground_state": ["The learned potential PET-OMat, first guess at the structure, which DFT may not use (9 atoms): 8 s on 4 vCPUs (AMD EPYC).", "r²SCAN single point, 2 runs (9 atoms): 23 s (384 k-points, light settings) and 26 s (72 k-points, spin-polarised) on 4 vCPUs (Intel Xeon).", "r²SCAN single point, 11 runs (spin-polarised): from 10 s (9 atoms, 384 k-points, light settings) to 78 s (36 atoms, 196 k-points) on 16 vCPUs, summing to 6.4 min.", "r²SCAN relaxation (9 atoms, 300 k-points, spin-polarised, 5 steps): 24 s on 16 vCPUs (Intel Xeon).", "r²SCAN single point with band energies (9 atoms, 784 k-points, bands at 432 k-points, spin-polarised): 33 s on 16 vCPUs (AMD EPYC).", "Together these used 2.0 vCPU-hours."]}}